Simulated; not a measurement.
{"formula": "Y2Ni4RhAs3", "space_group": "P-4m2", "property": "band gap", "method": {"name": "HSE06, without phonons or spin–orbit coupling", "program": "dft", "known_error": "In our tests HSE06 closed several narrow gaps, of up to 0.3 eV, and an optical one of 0.75 eV. A zero can also be false where the real crystal has a lower symmetry."}, "structure": {"cell": {"a": 3.969, "c": 9.915}, "sites": [["Y", "2g", 0, 0.5, 0.2486], ["Ni", "1a", 0, 0, 0], ["Ni", "1b", 0.5, 0.5, 0], ["Ni", "2g", 0, 0.5, 0.641], ["Rh", "1c", 0.5, 0.5, 0.5], ["As", "1d", 0, 0, 0.5], ["As", "2g", 0, 0.5, 0.8702]], "relaxed_in": "r²SCAN", "starting_structure": "a calculated one from the Alexandria database"}, "values": {"band_gap_eV": 0.0}, "ground_state": {"method": "r²SCAN", "program": "dft", "energy_above_hull_meV_per_atom": 97, "band_gap_eV": 0.0, "magnetic_order": "none"}, "run_times": {"this_property": ["HSE06 single point with band energies (10 atoms, 147 k-points, bands at 10 k-points): 41 s on 16 vCPUs (AMD EPYC)."]}}